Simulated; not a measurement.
{"formula": "K3MnSc3Se8", "space_group": "R-3m", "property": "relaxed structure and formation energy", "method": {"name": "r²SCAN+rVV10", "program": "dft"}, "notes": ["A learned potential took the relaxation's first steps, and DFT finished it. No distortion of lower symmetry was looked for, except any that an order of spins or orbitals brings, so the crystal may be unstable against one.", "The hull is built from a list of measured and predicted phases of these elements, in the same method. Most of those were relaxed by a learned potential and then loosely by DFT, which in a few left the potential's cell as it was.", "In our tests the cohesive energies of 22 transition metals missed by 0.4 eV per atom on average, and a compound carries its elements' errors in proportion.", "A label such as Se1 counts that element's sites, in the structure's order.", "Our list of phases has no other structure of this formula, so none was compared.", "Its gap is called direct or indirect in the zone of the magnetic cell, which is twice as large as the crystal's primitive cell and folds its bands.", "r²SCAN+rVV10 can choose the wrong magnetic order, or give one to a crystal that really has none."], "caution": "Some of these results are doubtful; see the notes after them.", "structure": {"cell": {"a": 7.739, "c": 22.995}, "sites": [["K", "9d", 0.5, 0, 0.5], ["Mn", "3a", 0, 0, 0], ["Sc", "9e", 0.5, 0, 0], ["Se", "6c", 0, 0, 0.2675], ["Se", "18h", 0.1585, 0.8415, 0.0628]], "relaxed_in": "r²SCAN+rVV10", "before_relaxation": {"source": "a calculated one from the Alexandria database", "space_group": "R-3m", "cell": {"a": 7.799, "c": 23.398}, "sites": [["K", "9d", 0.5, 0, 0.5], ["Mn", "3a", 0, 0, 0], ["Sc", "9e", 0.5, 0, 0], ["Se", "6c", 0, 0, 0.2681], ["Se", "18h", 0.1575, 0.8425, 0.0618]]}}, "values": {"formation_energy_eV_per_atom": -1.605, "energy_above_hull_meV_per_atom": 45, "cohesive_energy_eV_per_atom": 4.3, "band_gap_eV": 0.2, "gap_is_direct": false, "least_direct_gap_eV": 0.31, "density_g_per_cm3": 3.92, "volume_Å3_per_atom": 26.5, "magnetic_order": "antiferromagnetic", "kind_of_order_is_decided_in_this_method": true, "net_moment_μB_per_formula_unit": 0.0, "dimensions_of_bonding": 3, "is_polar": false, "nearest_neighbours_Å": {"Mn–Se": 2.57, "Sc–Se": 2.7, "K–Se": 3.22}, "neighbours": {"K": "6 Se (2 at 3.22 and 4 at 3.23 Å)", "Mn": "6 Se at 2.57 Å [MnSe₆ octahedron]", "Sc": "6 Se (2 at 2.70 and 4 at 2.71 Å) [ScSe₆ octahedron, angles 83 to 97°]", "Se1": "3 Sc at 2.70 Å and 3 K at 3.22 Å", "Se2": "1 Mn at 2.57 Å, 2 Sc at 2.71 Å and 2 K at 3.23 Å"}, "shortest_distances_of_other_pairs_Å": {"K–K": 3.87, "Mn–Sc": 3.87, "Sc–Sc": 3.87}, "lowest_mixture_of_other_formulas": [{"formula": "KScSe2", "space_group": "R-3m", "share_of_atoms": 0.8, "formation_energy_eV_per_atom": -1.891, "structure_is_by_analogy": true}, {"formula": "MnSe2", "space_group": "P-3m1", "share_of_atoms": 0.2, "formation_energy_eV_per_atom": -0.685, "structure_is_by_analogy": true}], "energy_above_that_mixture_meV_per_atom": 45}, "notes_on_the_results": {"notes": ["Through its 6 Se, Mn shares edges with 6 Sc. Through its 6 Se, Sc shares edges with 2 Mn and 4 Sc. That count leaves out K.", "The formation energy is relative to bcc K, antiferromagnetic δ-Mn (lower in r²SCAN+rVV10 than its usual form), hcp Sc (ferromagnetic in r²SCAN+rVV10, unlike the real metal; the moments lower that metal by about 40 meV per Sc atom) and trigonal Se.", "The MnSe₂ in the mixture lies 50 meV per atom below a measured form, which is in space group Pa-3 (COD 1010097).", "Calculated moments can open a gap as narrow as this crystal's in one that is really a metal, as r²SCAN's do in TaSe₂, though a real gap may also be wider."], "on_the_method": {"known_error": "On compounds with a large volume per atom in our tests, it missed measured formation enthalpies by 0.06 eV per atom and volumes by 1.7% on average. Its competing phases and elements may have used any of our builds. Put on one zero, their energies agreed within 0.13 meV per atom in nine of ten, but about one magnetic run in fifty ended in another state."}}, "run_times": {"relaxation_and_ground_state": ["The learned potential PET-OMat, first guess at the structure, which DFT may not use (15 atoms): 9 s on 4 vCPUs (AMD EPYC).", "r²SCAN+rVV10 single point (15 atoms, 25 k-points, spin-polarised): 23 s on 4 vCPUs (Intel Xeon).", "r²SCAN+rVV10 single point, 8 runs (spin-polarised): from 7 s (15 atoms, 5×5×5 k-mesh, light settings) to 2.5 min (30 atoms, 160 k-points) on 16 vCPUs, summing to 5.8 min.", "r²SCAN+rVV10 relaxation, 2 runs (15 atoms, spin-polarised): 14 s (4×4×4 k-mesh, 5 steps) and 21 s (100 k-points, 3 steps) on 16 vCPUs (Intel Xeon).", "r²SCAN+rVV10 single point with band energies, 2 runs (30 atoms, 160 k-points, spin-polarised): 91 s (bands at 10 k-points) and 3.1 min (bands at 84 k-points) on 16 vCPUs (Intel Xeon).", "Together these used 3.0 vCPU-hours."]}}